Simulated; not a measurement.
{"formula": "CsCaH3", "space_group": "Pm-3m", "property": "infrared spectrum", "method": {"name": "r²SCAN, from the harmonic vibrations at Γ and the Born charges", "program": "dft", "known_error": "In our tests of r²SCAN on 200 measured infrared and Raman lines of 41 crystals, half of the frequencies were within 1.6% and nine in ten within 7%, soft ones worst, but no intensity was compared with a measurement."}, "notes": ["By symmetry, the optical modes are 3T1u, seen in infrared spectra alone; and T2u, seen in neither.", "Only a few kinds of bond are examined in naming a mode's motion, so it may also stretch others.", "The lines are at their harmonic, transverse frequencies. Stability away from Γ wasn't calculated. Intensities are areas, averaged over directions and for a mole of the formula as it's written. A relative one has the largest as 100, and is null where symmetry forbids the line. Only the main shares of the kinetic energy are given.", "The remaining notes are on the crystal's structure and ground state.", "The gap in r²SCAN is typically 20 to 30% too narrow, by our tests."], "caution": "The crystal's structure or ground state is in some doubt; see the notes after the results.", "structure": {"cell": {"a": 4.603}, "sites": [["Cs", "1a", 0, 0, 0], ["Ca", "1b", 0.5, 0.5, 0.5], ["H", "3c", 0, 0.5, 0.5]], "relaxed_in": "r²SCAN", "starting_structure": "a calculated one from the Materials Project"}, "values": {"infrared_active_lines": 3, "strongest_line_cm-1": 514, "its_intensity_km_per_mol": 6511, "total_intensity_km_per_mol": 9362, "highest_polar_longitudinal_frequency_cm-1": 1121, "lines": [{"frequency_cm-1": 115, "symmetry": "T1u", "relative_intensity": 0, "raman_active": false, "kinetic_energy": "Ca 73%, Cs 24%"}, {"frequency_cm-1": 488, "symmetry": "T2u", "relative_intensity": null, "raman_active": false, "kinetic_energy": "H 100%"}, {"frequency_cm-1": 514, "symmetry": "T1u", "relative_intensity": 100, "raman_active": false, "kinetic_energy": "H 97%"}, {"frequency_cm-1": 1012, "symmetry": "T1u", "relative_intensity": 43, "raman_active": false, "kinetic_energy": "H 99%", "motion": "stretches Ca–H"}]}, "ground_state": {"method": "r²SCAN", "program": "dft", "energy_above_hull_meV_per_atom": 6, "magnetic_order": "none"}, "notes_on_the_results": {"notes": ["The Born charges, as means over directions and each element's atoms, are 1.11 for Cs, 1.94 for Ca and −1.01 for H. A flat surface's strongest phonon polariton, at which the permittivity is −1, lies at 1089 cm⁻¹, and most of its motion is that of lines of higher frequency than the one at 514 cm⁻¹.", "The remaining notes are on the crystal's structure and ground state.", "Learned potentials relaxed some other structures of this formula and put them higher, and DFT didn't calculate them, so one may still be lower."]}, "run_times": {"this_property": ["r²SCAN DFPT Γ-point phonons, permittivity and Born charges with their ground state (5 atoms, 5×5×5 k-mesh, further k-points of its own for the field's response): 9 s on 4 vCPUs (AMD EPYC)."]}}